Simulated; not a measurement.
{"formula": "Rb3CaCu2F9", "space_group": "C2", "property": "orbital make-up of the electronic states", "method": {"name": "r²SCAN+U (U = 3 eV on Cu), with Löwdin's projections of the states", "program": "our DFT code", "known_error": "In our tests on eleven compounds of Cr to Ni, VASP's U, which acts on other orbitals than our DFT code's, gave the d states 1 to 9 points more of the valence edge, in one made the lowest empty state another band's, and moved the d states' centre up by up to 0.4 eV and the anion's p down by up to 0.6 in the five where those were compared, while another choice of orbitals often changes a share by 10 to 60% of itself."}, "notes": ["Our DFT code projects the states on free atoms' orbitals, made orthogonal by Löwdin's method, and our own script averages over energy, so counts and shares are approximate.", "A shell's centre is the mean energy of the middle 80% of its filled states, over all its element's atoms, and its marks are the means around their 10% and 90% points. Its count includes its share of the bonds, so a formally empty shell has one too.", "What a shell has below the lowest energy that is counted, as in the 2s bands of N, O and F, is left out, so its count can be short.", "Energies are from the valence-band top, and states are counted down to −12 eV, or −17 for Rb 4p. A shell may have gaps between its marks, so its centre is a mean and needn't be a level. Weight in a distant band can pull a mark far out, and the centre too.", "The U lowers the filled states of the shell that it acts on and raises the empty ones, so these figures depend on its size.", "The shares of the highest filled and the lowest empty state are means over any states that are degenerate with them. Those within 0.3 eV can differ, since a flatter band nearby can outweigh that state.", "The rest of the states lies in shells that aren't named, such as most elements' outer s, or in no orbital, as between the atoms. Most metals' empty p shells aren't projected on, so their neighbours' counts and shares take in part of that weight.", "The empty d shell of Ca is projected on for the shares, and not for the counts.", "The d shell of Ca is wide enough to take in part of the neighbours' states, so its weight in the filled states can be too high.", "These states are calculated without spin–orbit coupling, which would split Rb 4p.", "The remaining notes are on the crystal's structure and ground state.", "In our tests on five chlorides and bromides, the gap in r²SCAN with a U was up to 1.5 eV too narrow. We have tested no fluoride, whose gap may be several eV too narrow.", "r²SCAN+U can choose the wrong magnetic order, or give one to a crystal that really has none.", "With a U, an order of the d orbitals can distort a crystal far more than it really does."], "caution": "The crystal's structure or ground state is in some doubt; see the notes after the results.", "values": {"filled_shells": {"Rb 4p": {"electrons_per_atom": 6.0, "centre_eV": -8.02, "lower_mark_eV": -8.2, "upper_mark_eV": -7.7}, "Cu 3d": {"electrons_per_atom": 9.1, "centre_eV": -2.76, "lower_mark_eV": -4.9, "upper_mark_eV": -0.8}, "F 2p": {"electrons_per_atom": 5.8, "centre_eV": -2.43, "lower_mark_eV": -4.2, "upper_mark_eV": -1.3}}, "shares_within_0.3_eV_of_the_valence_band_top_percent": {"Cu 3d": 57, "F 2p": 39, "Ca 3d": 1, "the rest": 3}, "shares_within_0.3_eV_of_the_conduction_band_bottom_percent": {"Cu 3d": 78, "F 2p": 18, "the rest": 4}, "shares_of_the_highest_filled_state_percent": {"Cu 3d": 56, "F 2p": 40, "Ca 3d": 1, "the rest": 3}, "shares_of_the_lowest_empty_state_percent": {"Cu 3d": 79, "F 2p": 16, "the rest": 4}}, "structure": {"cell": {"a": 10.213, "b": 6.044, "c": 7.341, "beta": 91.92}, "sites": [["Rb", "2a", 0, 0, 0], ["Rb", "4c", 0.1682, 0.5146, 0.6754], ["Ca", "2b", 0, 0.0228, 0.5], ["Cu", "4c", 0.1616, 0.5087, 0.1629], ["F", "2a", 0, 0.4919, 0], ["F", "4c", 0.0804, 0.7668, 0.3278], ["F", "4c", 0.0874, 0.2852, 0.3166], ["F", "4c", 0.1803, 0.0123, 0.6782], ["F", "4c", 0.2387, 0.7194, 0.0084]], "relaxed_in": "r²SCAN+U (U = 3 eV on Cu)", "starting_structure": "a calculated one from the Alexandria database"}, "ground_state": {"method": "r²SCAN+U", "program": "our DFT code", "energy_above_hull_meV_per_atom": 15, "magnetic_order": "antiferromagnetic"}, "notes_on_the_results": {"notes": ["The highest energy at which Rb 4p holds most of the states is −7.72 eV, and the next band begins 1.80 eV above that.", "The remaining notes are on the crystal's structure and ground state.", "The crystal's relaxation began in space group P-3m1 with 15 atoms in the primitive cell, and didn't keep that symmetry.", "The electrons with a U may settle in several states, and this is the lowest that a search found in this cell."]}, "run_times": {"this_property": ["Our DFT code, r²SCAN+U single point with density of states, 2 runs (30 atoms, 48 k-points, 432-point k-mesh for the density of states, spin-polarised): 11 min each on 16 vCPUs (Intel Xeon).", "Of these, the runs added for the analysis of the shells (methods run: r²SCAN+U) used 2.8 vCPU-hours.", "Of these, the runs added for the analysis of the band edges (methods run: r²SCAN+U) used 2.9 vCPU-hours.", "A calculation may also rest on runs that weren't added for it."]}}